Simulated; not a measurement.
{"material": "amorphous Ta₅₄Zr₄₆ oxide", "family": "optical oxide films and glasses", "design": {"base": "Ta", "second": "Zr", "second_percent": 46, "third": null, "third_percent": 0, "fourth": null, "fourth_percent": 0}, "nominal_atomic_percent": {"O": 69.42, "Ta": 16.51, "Zr": 14.07}, "method": "One cell of this glass, which learned potentials quenched from the melt and DFT then relaxed. One cell's values scatter about the glass's. Springs kept the hot anions from pairing. So fast a quench leaves more disorder than a real glass has, and the composition may really crystallise or unmix. VASP then calculated the cells in r²SCAN+rVV10 at one k-point, without spin. A learned potential proposes how the ions follow a strain or a field, and directions in which it slides are pinned. That can leave one cell's modulus a fifth too high. The moduli are Voigt's averages, an upper bound. Neighbours are counted within 1.32 times the cation's usual distance to its three nearest anions, and their means are over the cations. The mean bond length averages each kind of bond's median. The formation energy is from the elements' crystals and molecules, with no correction. The electrons' responses are plain r²SCAN's. The spectrum is of independent electrons on a finer mesh, with the empty bands raised by HSE06's shift. Tauc's line is fitted where α is 30,000 to 200,000 per cm, and no gap is given where it ends well below the cells' lowest transitions. The index is at 633 nm, from ε∞ in a finite field, with that spectrum's dispersion.", "check_against_measurements": {"summary": "Against measurements on dense films and bulk glasses of oxides and oxynitrides, this method's mean error, and its root-mean-square error in a change, were: density 1% low and 5% (45 cases); Young's modulus 18% low and 21% (29 cases); index 1% high and 3% (34 cases); dielectric constant κ 3% low and 37% (76 cases); Tauc gap 13% low and 23% (31 cases, and 1 with no value). Over amorphous materials of all sorts, they were 1% high and 2% for 50 bond lengths, and 1% high and 13% for 53 coordination numbers. No formation energy or thermal conductivity was compared.", "properties": {"density": {"bar": "met", "least_change_taken_as_resolved": "12%"}, "Young's modulus": {"bar": "missed, with an error in a change of 21% (23% among films), against a bar of 11% and 64% for predicting no change", "least_change_taken_as_resolved": "26%"}, "refractive index": {"bar": "missed, with an error in a change of 4.1% among films, against a bar of 3.5% and 19% for predicting no change", "least_change_taken_as_resolved": "7%"}, "dielectric constant κ": {"bar": "missed, with an error in a change of 37% (45% among films), against a bar of 15% and 90% for predicting no change", "least_change_taken_as_resolved": "57%"}, "Tauc gap": {"bar": "missed, with an error in a change of 23%, against a bar of 9% and 39% for predicting no change", "least_change_taken_as_resolved": "26%"}, "mean bond length": {"bar": "missed, with an error in a change of 2.7% among films, against a bar of 2% and 22% for predicting no change", "least_change_taken_as_resolved": "4%"}, "mean coordination number": {"bar": "missed, with an error in a change of 13% (15% among films), against a bar of 10% and 69% for predicting no change", "least_change_taken_as_resolved": "17%"}}}, "known_limit": "In the comparison with measurements, five of nine films with much La or Zr had a calculated κ of 1.6 to 1.8 times the measured one, though two of LaLuO₃ had a third too little. So a rise in κ that comes from adding either may not be real.", "atoms_in_the_cell": {"O": 68, "Ta": 16, "Zr": 14}, "density_g_per_cm3": 6.895, "youngs_modulus_gpa": 90.268, "mean_coordination": 6.1, "mean_bond_length_angstrom": 2.047, "formation_energy_ev_per_atom": -3.291, "bulk_modulus_gpa": 84.52, "shear_modulus_gpa": 34.141, "failures": [], "structure_from_the_learned_potential": {"cubic_cell_side_angstrom": 10.944, "positions_angstrom": {"O": [[1.613, 8.489, 5.048], [10.258, 8.997, 4.236], [10.341, 2.568, 6.063], [5.523, 0.825, 2.028], [10.576, 0.43, 1.585], [10.855, 5.705, 2.011], [10.121, 8.233, 1.332], [5.438, 2.036, 10.47], [0.883, 6.368, 10.573], [8.244, 10.236, 0.667], [8.153, 10.262, 7.914], [3.589, 1.368, 8.313], [9.132, 7.766, 6.394], [9.418, 4.798, 0.137], [2.644, 4.744, 2.248], [1.103, 10.055, 10.74], [9.98, 9.742, 9.526], [6.999, 7.671, 1.062], [0.831, 4.02, 9.698], [3.258, 5.623, 9.133], [8.67, 10.919, 5.249], [5.899, 10.062, 10.304], [2.4, 7.166, 3.09], [10.37, 5.248, 7.268], [4.996, 4.252, 7.584], [3.076, 8.103, 10.921], [1.669, 2.814, 3.855], [6.912, 7.495, 8.117], [6.049, 4.217, 4.165], [4.449, 3.052, 2.431], [8.88, 6.988, 9.94], [4.726, 6.668, 7.188], [10.893, 0.658, 4.177], [5.808, 0.692, 5.22], [1.614, 9.33, 2.333], [4.006, 2.308, 4.892], [0.865, 1.332, 9.126], [6.696, 1.44, 8.415], [2.031, 6.609, 7.167], [7.392, 9.457, 3.205], [7.897, 2.143, 6.204], [0.136, 6.264, 4.721], [3.224, 5.039, 5.251], [7.001, 6.972, 5.038], [4.688, 7.591, 4.189], [8.128, 2.315, 0.435], [10.16, 2.724, 3.28], [7.876, 4.951, 2.2], [2.243, 3.549, 7.445], [1.719, 0.319, 6.673], [4.257, 9.417, 2.142], [7.001, 9.341, 5.846], [7.823, 2.142, 3.39], [8.783, 4.402, 4.919], [10.938, 9.516, 6.843], [2.478, 1.079, 1.822], [6.611, 4.829, 9.779], [2.977, 2.985, 10.821], [7.528, 4.971, 7.065], [2.425, 9.16, 8.492], [8.718, 7.047, 3.318], [10.925, 7.431, 8.48], [2.508, 10.794, 4.342], [3.686, 0.195, 10.761], [0.36, 2.95, 1.212], [5.317, 10.561, 7.465], [8.986, 3.432, 8.671], [4.008, 9.483, 5.587]], "Ta": [[8.369, 8.6, 4.544], [3.262, 8.717, 3.743], [0.855, 10.262, 5.238], [7.484, 5.393, 4.075], [2.096, 2.671, 9.122], [10.048, 9.913, 0.491], [4.151, 1.777, 0.999], [0.779, 1.614, 2.562], [3.325, 5.114, 7.222], [7.185, 0.282, 6.672], [5.15, 0.432, 9.234], [6.236, 5.685, 8.138], [9.187, 3.865, 6.83], [3.182, 3.838, 3.835], [9.211, 1.736, 4.711], [2.693, 9.669, 0.813]], "Zr": [[2.141, 7.283, 9.22], [9.156, 3.422, 1.649], [10.316, 5.564, 9.364], [0.888, 10.323, 8.541], [1.282, 4.75, 0.836], [5.427, 8.116, 5.985], [5.841, 2.057, 3.73], [6.456, 9.531, 1.37], [3.752, 0.544, 6.066], [8.794, 8.375, 8.294], [7.288, 2.927, 9.749], [8.698, 6.649, 1.088], [0.268, 7.301, 6.344], [0.397, 7.37, 3.121]]}}, "structure_relaxed_by_dft": {"cubic_cell_side_angstrom": 10.82, "positions_angstrom": {"O": [[1.38, 8.201, 4.93], [9.968, 9.158, 4.051], [10.118, 2.793, 6.066], [5.16, 0.545, 1.983], [10.491, 0.255, 1.558], [0.555, 5.238, 2.205], [10.269, 7.695, 1.361], [5.27, 1.917, 10.452], [1.398, 6.229, 10.483], [8.22, 9.185, 0.959], [8.164, 10.53, 7.873], [3.45, 1.17, 8.236], [8.981, 7.68, 7.11], [9.437, 5.061, 0.211], [3.432, 4.995, 1.589], [1.1, 9.445, 10.59], [9.678, 9.668, 9.606], [6.341, 7.394, 0.954], [0.84, 4.004, 9.494], [3.855, 6.01, 8.813], [8.504, 0.214, 5.101], [6.141, 9.959, 10.2], [2.699, 6.741, 3.419], [10.098, 5.319, 7.467], [4.711, 3.984, 7.625], [3.496, 8.198, 10.663], [2.447, 2.825, 2.425], [6.265, 7.454, 8.155], [5.634, 5.226, 3.741], [5.053, 3.025, 2.026], [8.747, 7.135, 9.825], [4.781, 6.136, 6.385], [0.123, 0.871, 4.12], [5.387, 0.559, 5.394], [1.618, 8.832, 2.407], [4.512, 2.741, 4.344], [0.689, 1.133, 9.001], [6.337, 1.49, 8.291], [1.94, 6.295, 7.08], [7.023, 9.932, 3.172], [7.651, 2.273, 6.098], [10.332, 6.393, 4.681], [2.937, 4.649, 4.87], [7.316, 7.177, 5.249], [5.123, 7.956, 4.175], [8.063, 2.401, 0.521], [10.234, 2.902, 3.235], [7.955, 5.122, 2.245], [2.143, 3.393, 7.221], [1.475, 0.27, 6.553], [4.14, 9.109, 2.208], [7.044, 9.384, 5.962], [7.752, 2.297, 3.318], [8.385, 4.402, 4.915], [10.7, 9.317, 6.61], [2.32, 0.556, 1.72], [6.428, 4.755, 9.864], [2.832, 2.77, 10.557], [7.214, 5.009, 7.213], [2.528, 9.318, 8.242], [8.154, 7.411, 3.075], [0.416, 7.64, 8.599], [2.614, 10.386, 4.434], [3.669, 0.069, 10.686], [0.253, 2.793, 0.943], [5.259, 10.122, 7.588], [8.66, 3.141, 8.576], [3.664, 8.778, 5.954]], "Ta": [[8.089, 8.959, 4.346], [3.324, 8.43, 3.911], [0.741, 10.061, 5.038], [7.427, 5.731, 4.029], [1.88, 2.523, 8.866], [10.062, 9.478, 0.632], [3.892, 1.783, 1.121], [0.792, 1.659, 2.36], [3.223, 4.921, 6.693], [7.026, 0.493, 6.653], [5.002, 0.344, 9.241], [5.69, 5.522, 8.293], [8.803, 3.994, 6.934], [4.014, 4.314, 3.283], [9.165, 1.991, 4.656], [2.674, 9.477, 0.92]], "Zr": [[2.472, 7.404, 9.111], [9.161, 3.592, 1.599], [10.447, 5.862, 9.456], [0.651, 9.998, 8.415], [1.7, 4.484, 0.76], [5.509, 8.005, 6.208], [5.88, 1.547, 3.587], [6.126, 9.302, 1.332], [3.511, 10.755, 6.441], [8.057, 8.555, 8.495], [7.036, 2.858, 9.769], [8.241, 6.833, 0.989], [0.044, 7.164, 6.436], [0.589, 7.007, 3.112]]}}, "run_times": ["melt and quench on the learned potential PET-MAD-S 1.6, 6 runs (98 to 102 atoms): 4,471 to 7,698 s each on 4 vCPUs (AMD EPYC, Intel Xeon).", "r²SCAN+rVV10 relaxation in VASP, 6 runs (98 to 102 atoms): 321 to 2,901 s each on 16 vCPUs (AMD EPYC, Intel Xeon).", "r²SCAN response to a field in VASP, 4 runs (98 atoms): 997 to 3,626 s each on 16 vCPUs (AMD EPYC, Intel Xeon).", "r²SCAN+rVV10 force constants in VASP, 4 runs (98 atoms): 465 to 738 s each on 16 vCPUs (AMD EPYC, Intel Xeon).", "r²SCAN+rVV10 elastic constants in VASP, 6 runs (98 to 102 atoms): 708 to 1,314 s each on 16 vCPUs (AMD EPYC, Intel Xeon).", "HSE06 levels in VASP, 4 runs (98 atoms): 183 to 275 s each on 16 vCPUs (AMD EPYC, Intel Xeon).", "r²SCAN optical spectrum in VASP, 4 runs (98 atoms): 472 to 1,232 s each on 16 vCPUs (AMD EPYC, Intel Xeon)."]}